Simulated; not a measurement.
{"material": "amorphous Si₀.₆B₀.₄O₁.₈ on 4H-SiC", "family": "amorphous insulators on GaN and silicon carbide", "design": {"channel": "4H-SiC", "host": "Si", "guest": "B", "share": 0.4, "nitrogen": 0}, "what": "one cell of amorphous Si₀.₆B₀.₄O₁.₈", "formula": "B18O81Si27", "method": "Quenched from the melt with the learned potential PET-MAD, which also gave the vibrations, and relaxed with its cell in r²SCAN (our DFT code). The gap with vibrations is from one snapshot, so its difference from the gap at rest is noisy. A gap is at Γ. It passes over one filled level for every 20 anions, and up to as many empty ones that are spread over fewer than ten atoms. The optical permittivity is from r²SCAN in VASP.", "check_against_measurements": {"summary": "Barriers for holes were compared with 18 photoemission values from three groups, mostly of simple oxides on GaN. A change of insulator within one group's values was 0.63 eV off, against 1.03 eV for predicting no change, but among the metal oxides alone it was hardly better than predicting no change. Barriers for electrons failed the same check (1.6 eV off, no better than no change), and oxynitrides, the interface's own dipole and the other properties are unchecked.", "properties": {"barrier for holes": {"bar": "missed, with an error in a change of 0.63 eV, where 0.5 was allowed and predicting no change gives 1.03", "least_change_taken_as_resolved": "0.65 eV"}}, "failed": {"barrier for electrons": "an error in a change of 1.63 eV, against a bar of 0.50 and 1.60 for predicting no change"}}, "known_limit": "Against 12 measured cases on GaN and SiC, ten of this method's conduction edges were within about 0.8 eV, as often high as low. MgO's was about 3 eV too low, and that of an oxide of Al and Ti 1.5 eV too high. So a change in the barrier for electrons between insulators was no better than predicting none.", "caveats": ["By our own rule, a cell is partly crystallised if its cations' strongest Bragg peak is over half a perfect crystal's. Glassy ones have 0.15 to 0.4 of it, and some lie between.", "The hybrid's gaps of these glasses can miss those of real films by about 2 eV either way. Silica's is 9.9 eV against a measured 8.9 (Afanas'ev and Stesmans, 2000), and MgO's barriers on GaN are 2.3 eV for holes and 0.1 for electrons, against a measured 1.2 and 2.8 (Supardan and colleagues, 2019)."], "quench_ps": 13.8, "partly_crystallised": false, "density_g_cm3": 2.037, "optical_permittivity_zz": 2.109, "gap_ev": {"r2scan": 5.924, "hse06": 7.039, "dielectric_dependent_pbe0": 10.115, "dielectric_dependent_pbe0_with_vibrations": 9.915}, "cations": {"B": {"anions_around": 3.056, "median_bond_angstrom": 1.368}, "Si": {"anions_around": 4.0, "median_bond_angstrom": 1.619}}, "largest_force_left_ev_angstrom": 0.063, "structure_from_learned_potential": {"lattice_angstrom": [[12.241, 0.0, 0.0], [0.0, 12.241, 0.0], [0.0, 0.0, 12.241]], "sites_fractional": [["O", 0.2979, 0.0495, 0.6675], ["O", 0.5505, 0.2275, 0.3502], ["O", 0.8285, 0.2383, 0.889], ["O", 0.3646, 0.7428, 0.803], ["O", 0.0221, 0.6161, 0.9603], ["O", 0.6245, 0.4081, 0.4339], ["O", 0.0469, 0.8167, 0.3294], ["Si", 0.105, 0.8252, 0.2131], ["O", 0.6755, 0.9686, 0.916], ["O", 0.8045, 0.2312, 0.082], ["O", 0.7229, 0.5915, 0.4264], ["O", 0.4482, 0.22, 0.1539], ["O", 0.2862, 0.6865, 0.442], ["O", 0.3981, 0.2941, 0.7664], ["Si", 0.9477, 0.9799, 0.5806], ["O", 0.353, 0.5372, 0.5632], ["Si", 0.7631, 0.8025, 0.3221], ["Si", 0.5411, 0.8109, 0.6184], ["O", 0.3042, 0.5451, 0.0114], ["Si", 0.0712, 0.6429, 0.8395], ["O", 0.0756, 0.5666, 0.3414], ["Si", 0.4311, 0.577, 0.0161], ["Si", 0.5575, 0.5168, 0.7999], ["B", 0.6249, 0.9104, 0.44], ["Si", 0.6622, 0.29, 0.3888], ["O", 0.8547, 0.2621, 0.6658], ["B", 0.4692, 0.3285, 0.8463], ["O", 0.1407, 0.4151, 0.9526], ["O", 0.7412, 0.2989, 0.2805], ["B", 0.2954, 0.295, 0.7201], ["B", 0.0256, 0.5879, 0.4389], ["B", 0.2808, 0.1309, 0.591], ["O", 0.3041, 0.1642, 0.9954], ["O", 0.0152, 0.3721, 0.2854], ["Si", 0.2195, 0.4513, 0.0514], ["O", 0.0695, 0.5247, 0.7777], ["B", 0.2552, 0.0428, 0.7692], ["O", 0.7884, 0.8821, 0.069], ["O", 0.4507, 0.7393, 0.5585], ["O", 0.3097, 0.9664, 0.0728], ["Si", 0.8485, 0.2089, 0.5431], ["O", 0.1547, 0.4884, 0.1593], ["B", 0.2702, 0.6778, 0.7607], ["O", 0.7307, 0.2302, 0.4855], ["Si", 0.1895, 0.7136, 0.5329], ["O", 0.488, 0.8389, 0.915], ["B", 0.7965, 0.7776, 0.1069], ["O", 0.24, 0.8321, 0.2263], ["O", 0.9448, 0.2568, 0.463], ["O", 0.7481, 0.7478, 0.2028], ["Si", 0.8924, 0.8075, 0.7623], ["Si", 0.4484, 0.2719, 0.2776], ["O", 0.0529, 0.7363, 0.1334], ["B", 0.8293, 0.6254, 0.4239], ["B", 0.5211, 0.4769, 0.2059], ["O", 0.5493, 0.8699, 0.081], ["O", 0.9664, 0.119, 0.7813], ["O", 0.0017, 0.7382, 0.7786], ["O", 0.2908, 0.3487, 0.0927], ["Si", 0.1084, 0.4074, 0.8238], ["O", 0.2652, 0.053, 0.2719], ["O", 0.9549, 0.5459, 0.1599], ["B", 0.058, 0.8619, 0.4312], ["Si", 0.0484, 0.4902, 0.2373], ["O", 0.5003, 0.5931, 0.4164], ["O", 0.2318, 0.72, 0.6556], ["O", 0.8494, 0.0701, 0.9853], ["O", 0.1215, 0.1959, 0.3519], ["Si", 0.2449, 0.1497, 0.3619], ["B", 0.7287, 0.0096, 0.3072], ["O", 0.4941, 0.5005, 0.1014], ["O", 0.4404, 0.7036, 0.0601], ["O", 0.8613, 0.0776, 0.559], ["O", 0.3102, 0.5653, 0.7512], ["O", 0.2789, 0.2374, 0.6245], ["Si", 0.5606, 0.947, 0.9702], ["O", 0.5621, 0.386, 0.8202], ["O", 0.9152, 0.5616, 0.4528], ["B", 0.06, 0.0769, 0.7392], ["O", 0.982, 0.9374, 0.461], ["Si", 0.2361, 0.9599, 0.1831], ["O", 0.1031, 0.9512, 0.1603], ["O", 0.0838, 0.6315, 0.5215], ["Si", 0.803, 0.9512, 0.9574], ["O", 0.8499, 0.7309, 0.3911], ["O", 0.4809, 0.0491, 0.9701], ["O", 0.4984, 0.5731, 0.9042], ["Si", 0.802, 0.2022, 0.2118], ["O", 0.7983, 0.7167, 0.7603], ["Si", 0.9114, 0.2394, 0.7846], ["O", 0.1388, 0.833, 0.5007], ["O", 0.8041, 0.9271, 0.3024], ["B", 0.7007, 0.6746, 0.7324], ["O", 0.4549, 0.3078, 0.9546], ["O", 0.6733, 0.5775, 0.7816], ["Si", 0.3768, 0.2611, 0.0496], ["O", 0.155, 0.0852, 0.7967], ["O", 0.8948, 0.882, 0.6528], ["O", 0.6086, 0.527, 0.2528], ["O", 0.8719, 0.8895, 0.8654], ["O", 0.8549, 0.7032, 0.0494], ["O", 0.2665, 0.1031, 0.4841], ["O", 0.924, 0.1842, 0.2602], ["O", 0.6363, 0.7294, 0.66], ["Si", 0.972, 0.648, 0.0762], ["B", 0.4387, 0.816, 0.8055], ["O", 0.3138, 0.9967, 0.8534], ["Si", 0.6134, 0.5309, 0.3863], ["B", 0.4866, 0.794, 0.027], ["O", 0.2117, 0.3538, 0.7611], ["B", 0.3811, 0.5424, 0.6711], ["O", 0.4912, 0.5325, 0.6885], ["O", 0.4934, 0.8717, 0.727], ["O", 0.5804, 0.9115, 0.5412], ["Si", 0.0025, 0.2531, 0.3422], ["O", 0.7317, 0.0924, 0.2338], ["O", 0.0048, 0.3277, 0.8086], ["O", 0.6478, 0.0058, 0.3856], ["O", 0.058, 0.0236, 0.6419], ["Si", 0.3463, 0.043, 0.9723], ["B", 0.8273, 0.1803, 0.9848], ["O", 0.3336, 0.2442, 0.3361], ["O", 0.6498, 0.812, 0.3912], ["Si", 0.4, 0.6376, 0.4901], ["O", 0.4602, 0.403, 0.2641], ["O", 0.1924, 0.6867, 0.847]]}, "structure_after_r2scan": {"lattice_angstrom": [[12.126, 0.028, -0.025], [0.028, 12.654, 0.086], [-0.025, 0.086, 11.946]], "sites_fractional": [["O", 0.3076, 0.0597, 0.6654], ["O", 0.5448, 0.2337, 0.3612], ["O", 0.8292, 0.2353, 0.889], ["O", 0.3487, 0.7508, 0.817], ["O", 0.0132, 0.6115, 0.9554], ["O", 0.6314, 0.4093, 0.4385], ["O", 0.0313, 0.8202, 0.3229], ["Si", 0.101, 0.8244, 0.2087], ["O", 0.6849, 0.9463, 0.9257], ["O", 0.7887, 0.2253, 0.0808], ["O", 0.7215, 0.5941, 0.4225], ["O", 0.4636, 0.2266, 0.1498], ["O", 0.2858, 0.6844, 0.4319], ["O", 0.3974, 0.3229, 0.7549], ["Si", 0.9445, 0.9784, 0.5863], ["O", 0.3445, 0.541, 0.5653], ["Si", 0.7602, 0.81, 0.338], ["Si", 0.5431, 0.7978, 0.6124], ["O", 0.3068, 0.5465, 0.0136], ["Si", 0.055, 0.6389, 0.8293], ["O", 0.0859, 0.5531, 0.3433], ["Si", 0.4354, 0.575, 0.0181], ["Si", 0.5624, 0.528, 0.7971], ["B", 0.6069, 0.91, 0.4385], ["Si", 0.6598, 0.2919, 0.3946], ["O", 0.8565, 0.2599, 0.6665], ["B", 0.4768, 0.3383, 0.8346], ["O", 0.1471, 0.4217, 0.9412], ["O", 0.7353, 0.2961, 0.2813], ["B", 0.2956, 0.3083, 0.7064], ["B", 0.0283, 0.5894, 0.4333], ["B", 0.2864, 0.1379, 0.5869], ["O", 0.3218, 0.1574, 0.9965], ["O", 0.009, 0.3706, 0.283], ["Si", 0.2268, 0.4477, 0.0444], ["O", 0.0608, 0.5254, 0.7664], ["B", 0.2666, 0.0457, 0.7695], ["O", 0.8125, 0.8863, 0.0864], ["O", 0.449, 0.7318, 0.5533], ["O", 0.3096, 0.9635, 0.0735], ["Si", 0.8485, 0.2056, 0.5446], ["O", 0.1595, 0.4702, 0.1574], ["B", 0.2619, 0.6851, 0.761], ["O", 0.7274, 0.227, 0.4906], ["Si", 0.1902, 0.7177, 0.524], ["O", 0.4905, 0.8265, 0.9271], ["B", 0.8101, 0.7826, 0.1199], ["O", 0.2349, 0.8374, 0.2339], ["O", 0.943, 0.2539, 0.4618], ["O", 0.7626, 0.753, 0.218], ["Si", 0.8799, 0.8141, 0.7711], ["Si", 0.4489, 0.274, 0.2756], ["O", 0.061, 0.7304, 0.1303], ["B", 0.8262, 0.6327, 0.4289], ["B", 0.5231, 0.4698, 0.2032], ["O", 0.5601, 0.852, 0.095], ["O", 0.9775, 0.1272, 0.7864], ["O", 0.9708, 0.7219, 0.7676], ["O", 0.3033, 0.3459, 0.0706], ["Si", 0.1064, 0.4126, 0.8124], ["O", 0.2544, 0.0535, 0.2663], ["O", 0.9611, 0.5466, 0.1608], ["B", 0.052, 0.8623, 0.427], ["Si", 0.0525, 0.483, 0.2362], ["O", 0.4986, 0.5837, 0.4156], ["O", 0.2349, 0.7255, 0.6488], ["O", 0.8453, 0.0703, 0.9872], ["O", 0.1182, 0.1979, 0.3458], ["Si", 0.2414, 0.1506, 0.3538], ["B", 0.7173, 0.0108, 0.3157], ["O", 0.4985, 0.4885, 0.0939], ["O", 0.4487, 0.6921, 0.0748], ["O", 0.8642, 0.0788, 0.5615], ["O", 0.3067, 0.5769, 0.7572], ["O", 0.2848, 0.2413, 0.6173], ["Si", 0.5688, 0.9283, 0.9812], ["O", 0.5673, 0.4013, 0.8148], ["O", 0.9159, 0.569, 0.4401], ["B", 0.0657, 0.0745, 0.7459], ["O", 0.9795, 0.9351, 0.4657], ["Si", 0.2296, 0.9587, 0.1814], ["O", 0.0977, 0.9444, 0.1489], ["O", 0.0816, 0.6411, 0.5153], ["Si", 0.8149, 0.9494, 0.968], ["O", 0.8393, 0.7409, 0.4207], ["O", 0.494, 0.0312, 0.9843], ["O", 0.5021, 0.582, 0.9029], ["Si", 0.7933, 0.1998, 0.2137], ["O", 0.7634, 0.755, 0.7883], ["Si", 0.9164, 0.2407, 0.7867], ["O", 0.1419, 0.8339, 0.4877], ["O", 0.796, 0.9327, 0.3208], ["B", 0.6972, 0.6872, 0.7325], ["O", 0.4721, 0.2928, 0.9383], ["O", 0.6782, 0.5887, 0.7786], ["Si", 0.3921, 0.258, 0.0389], ["O", 0.1645, 0.0816, 0.8001], ["O", 0.8821, 0.8871, 0.6584], ["O", 0.6101, 0.5202, 0.2501], ["O", 0.8922, 0.8938, 0.8768], ["O", 0.8575, 0.7071, 0.0559], ["O", 0.2676, 0.1082, 0.4794], ["O", 0.9198, 0.1866, 0.2553], ["O", 0.6488, 0.721, 0.6344], ["Si", 0.974, 0.6472, 0.076], ["B", 0.4395, 0.8017, 0.815], ["O", 0.3307, 0.9993, 0.8517], ["Si", 0.6153, 0.5277, 0.3864], ["B", 0.4947, 0.7803, 0.0411], ["O", 0.2051, 0.3631, 0.7387], ["B", 0.3764, 0.553, 0.6746], ["O", 0.4891, 0.5488, 0.6876], ["O", 0.5067, 0.8399, 0.735], ["O", 0.5649, 0.9071, 0.5431], ["Si", 0.9986, 0.2535, 0.3378], ["O", 0.7263, 0.0931, 0.2425], ["O", 0.004, 0.3321, 0.809], ["O", 0.6265, 0.0039, 0.384], ["O", 0.0556, 0.0131, 0.6539], ["Si", 0.3588, 0.0381, 0.9764], ["B", 0.821, 0.1766, 0.9851], ["O", 0.3291, 0.2415, 0.3215], ["O", 0.6364, 0.8159, 0.3896], ["Si", 0.3977, 0.6332, 0.4856], ["O", 0.4592, 0.4013, 0.2647], ["O", 0.1721, 0.6919, 0.8367]]}, "run_times": ["r²SCAN and HSE06 on the channel's crystal in our DFT code (8 atoms): 8 s on 16 vCPUs (Intel Xeon).", "melt, quench and vibrations of the glass with PET-MAD, 6 runs (126 atoms): 2,717 to 3,313 s each on 4 vCPUs (AMD EPYC).", "r²SCAN relaxation of the glass in our DFT code, 6 runs (126 atoms): 132 to 753 s each on 16 vCPUs (AMD EPYC, Intel Xeon).", "levels of the glass in our DFT code, once with HSE06 and twice with dielectric-dependent PBE0, 6 runs (126 atoms): 256 to 640 s each on 16 vCPUs (AMD EPYC, Intel Xeon).", "melt and quench of the insulator on the channel with PET-MAD, 10 runs (292 atoms): 776 to 1,796 s each on 16 vCPUs (AMD EPYC, Intel Xeon).", "r²SCAN relaxation of the stack in our DFT code, 10 runs (388 atoms): 142 to 260 s each on 16 vCPUs (AMD EPYC, Intel Xeon)."]}